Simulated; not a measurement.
{"formula": "Fe8Ni", "space_group": "I4/mmm", "property": "relaxed structure and formation energy", "method": {"name": "r²SCAN", "program": "dft", "known_error": "On magnetic metals in our tests, it missed measured formation enthalpies by 0.08 eV per atom and volumes by 2% on average. Its competing phases and elements may have used one too. Put on one zero, their energies agreed within 0.13 meV per atom in nine of ten, but about one magnetic run in fifty ended in another state."}, "notes": ["A learned potential took the relaxation's first steps, and DFT finished it. No distortion of lower symmetry was looked for, except any that an order of spins or orbitals brings, so the crystal may be unstable against one.", "The hull is built from a list of measured and predicted phases of these elements, in the same method. Most of those were relaxed by a learned potential and then loosely by DFT, which in a few left the potential's cell as it was.", "In our tests the cohesive energies of 22 transition metals missed by 0.4 eV per atom on average, and a compound carries its elements' errors in proportion.", "The states at the Fermi level are averaged over about 0.1 eV.", "A label such as Fe1 counts that element's sites, in the structure's order.", "The formation energy is relative to ferromagnetic bcc Fe and ferromagnetic fcc Ni.", "Our list of phases has no other structure of this formula, so none was compared.", "r²SCAN puts the magnetic metals Cr, Fe and Co too low in energy beside many of their compounds, so one that has been made can seem unstable, most of all where that element is among its competing phases. In our tests, the formation energies of CoSb, Co₂P, Zr₂Co, HfCo₂, FeGe, FeSi and Cr₃Si lay about 0.1 to 0.2 eV per atom above measured ones, but those of Pt's alloys with Cr or Fe (CrPt₃, FePt, FePt₃ and Fe₃Pt) lay about as far below.", "r²SCAN can give a metal moments that are too large, or that the real one lacks, and can choose the wrong order."], "structure": {"cell": {"a": 8.57, "c": 2.848}, "sites": [["Fe", "8h", 0.3334, 0.3334, 0], ["Fe", "8i", 0.3332, 0, 0], ["Ni", "2a", 0, 0, 0]], "relaxed_in": "r²SCAN", "before_relaxation": {"source": "a calculated one from the Alexandria database", "space_group": "I4/mmm", "cell": {"a": 8.538, "c": 2.871}, "sites": [["Fe", "8h", 0.3329, 0.3329, 0], ["Fe", "8i", 0.3335, 0, 0], ["Ni", "2a", 0, 0, 0]]}}, "values": {"formation_energy_eV_per_atom": -0.044, "energy_above_hull_meV_per_atom": 0, "cohesive_energy_eV_per_atom": 4.71, "band_gap_eV": 0.0, "states_at_fermi_level_per_eV_per_atom": 0.41, "unenhanced_sommerfeld_coefficient_mJ_per_K2_per_mol_of_atoms": 0.96, "density_g_per_cm3": 8.02, "volume_Å3_per_atom": 11.62, "magnetic_order": "ferromagnetic", "kind_of_order_is_decided_in_this_method": true, "net_moment_μB_per_formula_unit": 22.3, "dimensions_of_bonding": 3, "is_polar": false, "nearest_neighbours_Å": {"Fe–Fe": 2.47, "Fe–Ni": 2.47}, "neighbours": {"Fe1": "12 Fe (6 at 2.47, 2 at 2.85 and 4 at 2.86 Å) and 2 Ni at 2.47 Å", "Fe2": "13 Fe (8 at 2.47, 2 at 2.85 and 3 at 2.86 Å) and 1 Ni at 2.86 Å", "Ni": "12 Fe (8 at 2.47 and 4 at 2.86 Å) and 2 Ni at 2.85 Å"}, "lowest_mixture_of_other_formulas": [{"formula": "Fe7Ni", "space_group": "Im-3m", "share_of_atoms": 0.778, "formation_energy_eV_per_atom": -0.044, "structure_is_by_analogy": true}, {"formula": "Fe15Ni", "space_group": "Pm-3m", "share_of_atoms": 0.222, "formation_energy_eV_per_atom": -0.029, "structure_is_by_analogy": true}], "energy_above_that_mixture_meV_per_atom": -3}, "notes_on_the_results": {"notes": ["The relaxed crystal is itself among the listed phases, one from Alexandria."]}, "run_times": {"relaxation_and_ground_state": ["The learned potential PET-OMat, first guess at the structure, which DFT may not use (9 atoms): 12 s on 4 vCPUs (AMD EPYC).", "r²SCAN single point, 6 runs (9 atoms): from 7 s (81 k-points, spin-polarised) to 28 s (768 k-points, spin-polarised) on 4 vCPUs (AMD EPYC), summing to 96 s.", "r²SCAN single point, 6 runs (spin-polarised): from 11 s to 30 s (both of those: 18 atoms, 324 k-points, light settings) on 16 vCPUs (AMD EPYC), summing to 1.8 min.", "r²SCAN relaxation, 4 runs (spin-polarised): from 13 s (9 atoms, 375 k-points, 7 steps) to 31 s (9 atoms, 375 k-points, 8 steps) on 16 vCPUs (AMD EPYC), summing to 89 s.", "r²SCAN single point, 2 runs (9 atoms, 648 k-points, spin-polarised, light settings): 41 to 57 s each on 4 vCPUs (AMD EPYC).", "r²SCAN single point, 2 runs (18 atoms, 324 k-points, spin-polarised, light settings): 27 s to 5.2 min each on 16 vCPUs (AMD EPYC).", "r²SCAN single point with band energies (9 atoms, 768 k-points, bands at 230 k-points, spin-polarised): 17 s on 16 vCPUs (AMD EPYC).", "Together these used 2.7 vCPU-hours."]}}